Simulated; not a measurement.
{"formula": "C14H8Cu2N6O", "space_group": "C2/c", "property": "point defect", "of": {"defect": "C vacancy", "site": ["C", "8f", 0.0482, 0.289, 0.4387]}, "method": {"name": "DD-RSH-CAM supercell at one k-point, with the atoms held where r²SCAN+rVV10 left them after a search in PBEsol, and corrected for its size", "program": "VASP 6.6.1, with our DFT code for the band gap and the permittivities, and pydefect 0.10.1 for the correction"}, "notes": ["Only the nearest neighbours are listed, so longer bonds may be left out.", "The remaining notes are on the crystal's structure and ground state.", "r²SCAN+rVV10 puts Cu's and Ag's filled d levels too high, so such a compound's gap is typically 0.6 to 1.1 eV too narrow, and can close."], "caution": "Some of these results are doubtful; see the notes after them.", "values": {"host_band_gap_eV": 3.68, "stable_charges": [0, -1], "further_charges_may_be_stable": true, "transition_levels": [{"charges": "0/-1", "above_valence_band_eV": 1.55, "below_conduction_band_eV": 2.12}]}, "structure": {"cell": {"a": 9.617, "b": 15.542, "c": 9.269, "beta": 108.59}, "sites": [["Cu", "8f", 0.2116, 0.0508, 0.1653], ["C", "8f", 0.0065, 0.2029, 0.4224], ["C", "8f", 0.0482, 0.289, 0.4387], ["C", "8f", 0.0583, 0.3527, 0.1047], ["C", "8f", 0.1155, 0.2908, 0.7831], ["C", "8f", 0.2055, 0.004, 0.4858], ["C", "8f", 0.2043, 0.3282, 0.1619], ["C", "8f", 0.2361, 0.2408, 0.1701], ["O", "4e", 0, 0.7636, 0.25], ["N", "8f", 0.0754, 0.3713, 0.7713], ["N", "8f", 0.1337, 0.1781, 0.1306], ["N", "8f", 0.2067, 0.026, 0.3654], ["H", "8f", 0.0287, 0.4203, 0.0939], ["H", "8f", 0.0862, 0.1511, 0.4526], ["H", "8f", 0.163, 0.3066, 0.4843], ["H", "8f", 0.209, 0.1244, 0.8036]], "relaxed_in": "r²SCAN+rVV10", "starting_structure": "a measured one from the Crystallography Open Database"}, "ground_state": {"method": "r²SCAN+rVV10", "program": "our DFT code", "energy_above_hull_meV_per_atom": 292, "magnetic_order": "none"}, "notes_on_the_results": {"notes": ["Charges from +2 to −2 were calculated, in a supercell of 124 atoms whose images lie 9.6 Å apart. There, at one mean-value k-point, away from Γ, VASP relaxed ten defect structures with PBEsol, and then, with r²SCAN+rVV10, the best at each charge that the defect held. A relaxation stops, often at its first step in the second functional, once it is predicted to gain under 4 meV more in the first or 8 meV in the second, and that gain is counted. One that runs out of steps may have up to 50 meV left. The size correction (after Kumagai and Oba) uses a static permittivity of 3.7 to 4.9 by axis. Of two sites it is on the one that is lowest at a charge of 0, by 1.29 eV in PBEsol. Its other charges were started only there, and on another site its levels may differ. Of the seven sites that C has, only three were calculated.", "VASP then ran DD-RSH-CAM on three of the defect's structures and on the perfect cell, with the atoms held. Those are the states that were stable in r²SCAN or might become so, and the hybrid hasn't tested any other charge. The valence-band top is the perfect cell's highest level, moved by r²SCAN's step from its k-point to the true top, and the gap of 3.7 eV is DD-RSH-CAM's by our DFT code. DD-RSH-CAM's share of exact exchange falls from 100% at short range to 26% at long range, which is the inverse of the crystal's electronic permittivity, and is half way between at 0.4 Å. In our tests DD-RSH-CAM gives Cu₂O its measured gap, but makes those of CuCl, CuBr and CuI 0.5 to 0.8 eV too wide.", "As the Fermi level rises through the gap, the defect's charge seems to go from 0 to −1. (0/−1) lies 1.55 eV above the valence-band top and 2.12 eV below the conduction-band bottom. No positive state was found to be stable in the gap.", "Counting from the valence-band top, the study from r²SCAN+rVV10's energies, in HSE06's gap of 1.8 eV, has (0/−1) at 0.52 eV. That puts (0/−1) 1.33 eV below HSE06's conduction-band bottom.", "At a charge of 0, one H atom nearby moves 1.2 Å, into the empty site, and then has 1 C at 1.09 Å, while one other H atom moves 0.8 Å away from the site. At a charge of −1, with one unpaired electron and 35% of the atoms' spin on one N, one H atom nearby moves 1.3 Å, and then has 1 C at 1.11 Å, while one other H atom moves 1.3 Å towards the site, and 4 atoms have between them formed 1 C–H bond of 1.11 Å and 1 C–C bond of 1.41 Å.", "At a charge of 0, DD-RSH-CAM leaves a force of 2.0 eV/Å, net of any in the perfect cell, on an atom, so that state might gain up to some tenths of an eV by relaxing.", "It didn't settle on every site, so a lower one may have been missed.", "The study in r²SCAN has these doubts, which the hybrid hasn't tested. A separate search, for the crystal's neutral vacancies, which our DFT code relaxed from a learned potential's guesses, found this defect lower, with a formation energy at the valence-band top of 0.47 eV at a charge of 0, though perhaps on another site. So a stable charge or a level may be missing or wrong here.", "The remaining notes are on the crystal's structure and ground state.", "Its volume ends 5% smaller than in the measured structure from which it began. The calculation leaves out thermal and zero-point expansion."], "on_the_method": {"known_error": "This sort of defect wasn't checked systematically, but donors' levels deeper than 0.1 eV were 0.4 eV from measured ones on average, and anion vacancies' 0.2 eV."}}, "run_times": {"this_property": ["Our DFT code, r²SCAN DFPT permittivity and Born charges with their ground state (62 atoms, 32 k-points, further k-points of its own for the field's response): 92 s on 16 vCPUs (Intel Xeon).", "Our DFT code, RPA@r²SCAN dielectric matrix at one q-point with its ground state (62 atoms, 1 k-point, 2,739 empty bands, 100 eV screening cutoff): 2.2 min on 16 vCPUs (Intel Xeon).", "Our DFT code, DD-RSH-CAM single point (62 atoms, 3×3×3 k-mesh): 3.5 min on 32 vCPUs (AMD EPYC).", "Our DFT code, DD-RSH-CAM's screened stand-in single point with band energies (62 atoms, 3×3×3 k-mesh, bands at 4 k-points): 10 min on 32 vCPUs (Intel Xeon).", "Our DFT code, r²SCAN single point, 2 runs (62 atoms): 11 s (18 k-points) and 20 s (4×4×4 k-mesh) on 16 vCPUs (AMD EPYC).", "Our DFT code, r²SCAN single point with band energies, 4 runs (62 atoms): from 13 s (30 k-points, bands at 4 k-points) to 33 s (32 k-points, bands at 78 k-points) on 16 vCPUs (AMD EPYC), summing to 87 s.", "Our DFT code, HSE06 single point with band energies (62 atoms, 3×3×3 k-mesh, bands at 4 k-points): 6.1 min on 32 vCPUs (Intel Xeon).", "Our DFT code, r²SCAN DFPT Γ-point phonons, permittivity and Born charges with their ground state (62 atoms, 32 k-points, further k-points of its own for the field's response): 7.9 min on 16 vCPUs (Intel Xeon).", "pydefect, finite-size charge corrections, 12 runs: 2 to 4 s each on 4 vCPUs, summing to 32 s.", "Its runs, timed or not, include those on the perfect crystal, and the semilocal search for the defect's structures."]}}